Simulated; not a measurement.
{"material": "amorphous SiO₂/largely crystalline HfO₂ with an oxide layer of 75% Ta and 25% Ga", "family": "dipole layers between amorphous silica and largely crystalline hafnia", "design": {"dopant": "Ga", "codopant": "Ta", "share": 75}, "added_cations_1e14_per_cm2": {"Ga": 1.81, "Ta": 5.44}, "method": "Learned potentials made this structure. NEP89 quenched the two films, and PET-MAD relaxed them, and then, with every mass set to 25 u, melted the middle of the stack at 5000 K, held it at 3200 K for 4.5 ps, cooled it to 1400 K in 9 ps and then to 100 K, and relaxed it. r²SCAN at 500 eV (PAW, Γ point, dipole correction) then relaxed it for up to 12 steps, towards 0.12 eV/Å. Atoms tagged 0 stayed where the potentials put them, and those tagged 2 moved as one body. The undoped stacks' and crystalline oxides' values were calculated beforehand in the DFT code, with the same PAW files. A threshold shift is the vacuum step of a blank, which is the same stack with a layer of HfO₂, less this stack's.", "check_against_measurements": "This method missed its check: for six elements, differences between mean shifts were 0.32 V off, where 0.25 was allowed and predicting no change gives 0.44. That supports a large change's direction, and not its size. The other quantities are unchecked. No measured shift was compared for Ga.", "limits": "There is no silicon channel, gate metal or fixed charge, and the layer was put at the interface by hand. The potentials have no explicit long-range electrostatics. PET-MAD's energies favour large dipoles more than r²SCAN's do, so it probably exaggerates differences between layers. The slab's free faces can set its gap. The melt's height is fixed by an assumed volume for each oxide, which the added thickness mostly repeats.", "note": "This is one small glass. Its step scatters from glass to glass by 0.6 to 1.2 V, depending on the layer, so only the mean of many is a prediction. A state's shares are as the DFT code divides it among the atoms, and another division would give other shares.", "zero_of_the_shifts": "The blank only adds HfO₂ to HfO₂, which should shift nothing, yet its vacuum step lies 0.26 ± 0.05 V from that of the stack with no layer, for an unknown cause. So the zero of these shifts is unsure by about that much, and those from the blank were mostly more negative than the measured ones. This layer's mean shift is negative from the blank and positive from the stack with no layer, so the calculation doesn't show which way it moves a threshold.", "threshold_shift_of_all_cells_V": {"mean": -0.124, "standard_error": 0.075, "cells": 127, "mean_from_the_stack_with_no_layer": 0.145}, "r2SCAN": {"vacuum_step_hafnia_less_silica_eV": -1.083, "slab_gap_eV": 4.115, "highest_filled_state_shares": {"O": 0.95, "Si": 0.0, "Hf": 0.05, "Ga": 0.0, "Ta": 0.0}, "lowest_empty_state_shares": {"O": 0.38, "Si": 0.02, "Hf": 0.07, "Ga": 0.01, "Ta": 0.52}, "threshold_shift_V": 0.085, "largest_force_left_eV_per_angstrom": 0.056, "dopants": {"Ga": {"effective_coordination_number": 3.94, "oxygen_bond_angstrom": 1.864, "share_of_its_oxygens_on_Si": 0.25, "share_of_its_oxygens_on_Hf": 0.62}, "Ta": {"effective_coordination_number": 4.73, "oxygen_bond_angstrom": 1.931, "share_of_its_oxygens_on_Si": 0.26, "share_of_its_oxygens_on_Hf": 0.63}}, "Si_O_Si_bridges": 43, "oxygens_on_one_Si": 10, "O_O_bonds": 0}, "structure_from_the_learned_potentials": {"cell_angstrom": [10.5, 10.5, 30.0], "elements": "O O Si Si Si Si O Si O O O Si O O O O O O O O Si Si Si Si O O O O O O O Si O O O O O O Si O Si O O O Si Si Si Si O O Si Si Si O O O Si O O O O O O Si Si Si O O O O O O Hf O O O Hf O Hf O O Hf Hf O Hf O O O O Hf O Hf Hf O O O O O O O O O O O O O O O O Hf O O Hf Hf O Hf O O O O Hf Hf Hf O Hf Hf Hf Hf O O O O O O Hf O O O O Hf Hf O O Hf O O Ga O O O Ta O O O O Ta O O O O Ta O Ta O Ta O Ta Ga O O", "tags": "01000011111001110101001001000010001001101101101111101111101100010011000011211122222122212221112211222121211111121222211212121221121122211211212111111111111111111111111111", "positions_angstrom": [[1.488, 1.186, 7.206], [3.557, 1.301, 10.313], [5.208, 3.607, 6.55], [2.001, 6.512, 8.771], [0.108, 1.765, 7.901], [2.524, 10.424, 6.98], [9.209, 2.948, 11.401], [8.253, 10.35, 11.742], [3.628, 3.445, 11.947], [3.101, 1.209, 15.319], [7.824, 2.194, 15.433], [10.142, 4.735, 8.201], [2.964, 9.984, 8.499], [9.777, 0.405, 11.626], [5.252, 9.52, 10.081], [2.277, 5.823, 17.09], [0.076, 7.246, 5.407], [1.244, 7.46, 15.251], [6.92, 10.474, 6.419], [5.397, 10.295, 14.293], [5.449, 0.636, 6.753], [6.545, 5.991, 6.692], [4.45, 4.87, 11.989], [3.738, 6.014, 6.415], [5.057, 3.62, 8.167], [6.821, 3.85, 10.101], [7.717, 6.801, 5.936], [5.443, 2.107, 6.073], [2.614, 6.814, 5.583], [1.752, 9.341, 6.049], [2.074, 6.977, 10.329], [5.653, 4.68, 9.23], [9.348, 0.839, 7.392], [1.266, 7.563, 7.775], [7.794, 10.357, 13.265], [9.539, 5.99, 7.38], [3.376, 6.123, 8.0], [3.617, 6.232, 12.336], [8.3, 4.158, 10.717], [9.103, 8.836, 6.522], [3.841, 0.171, 14.228], [0.177, 1.728, 9.497], [10.342, 3.314, 7.42], [0.637, 9.962, 14.466], [3.524, 2.761, 15.736], [9.23, 7.217, 6.336], [2.989, 1.961, 11.714], [6.844, 9.529, 14.299], [4.726, 5.214, 10.41], [9.167, 4.579, 9.442], [10.368, 1.825, 11.084], [4.172, 0.146, 9.378], [2.141, 6.784, 11.943], [5.636, 4.855, 13.097], [8.148, 5.373, 11.788], [1.702, 8.174, 12.654], [1.61, 8.673, 14.209], [7.96, 9.428, 8.616], [1.355, 2.082, 11.729], [7.776, 8.879, 11.1], [6.523, 4.466, 6.124], [3.907, 4.44, 5.987], [3.986, 0.092, 6.233], [6.92, 9.705, 9.917], [1.427, 7.761, 6.158], [8.323, 10.082, 7.19], [3.486, 0.898, 12.824], [1.328, 5.661, 12.857], [5.176, 6.732, 6.225], [1.083, 5.178, 8.811], [6.45, 5.825, 8.343], [5.37, 0.556, 8.372], [7.556, 1.387, 20.439], [4.029, 10.466, 19.082], [7.531, 4.236, 22.771], [2.258, 8.175, 20.714], [5.542, 9.159, 18.4], [9.405, 5.54, 20.895], [7.532, 8.016, 24.15], [0.537, 6.77, 22.568], [4.032, 4.241, 22.78], [5.782, 5.352, 23.054], [4.03, 8.019, 24.156], [0.362, 10.41, 19.262], [5.782, 0.108, 23.063], [0.532, 4.24, 22.78], [9.282, 1.47, 24.543], [8.086, 0.356, 18.766], [2.281, 1.475, 24.55], [4.032, 2.771, 24.174], [5.782, 1.472, 24.54], [0.588, 6.899, 20.448], [7.459, 7.005, 20.338], [3.671, 7.935, 18.548], [2.282, 9.168, 24.587], [2.282, 3.92, 24.593], [0.271, 2.373, 15.765], [9.494, 7.871, 16.905], [9.278, 3.916, 24.592], [0.535, 9.494, 22.77], [4.024, 1.522, 22.587], [5.634, 8.049, 20.29], [2.28, 6.725, 24.534], [2.702, 3.798, 14.734], [7.53, 1.518, 22.585], [3.382, 3.161, 20.016], [0.704, 3.048, 19.196], [7.43, 8.308, 18.68], [0.513, 5.545, 18.85], [9.311, 4.274, 19.173], [0.806, 7.961, 18.538], [4.02, 6.77, 22.57], [9.347, 9.123, 18.533], [0.534, 8.018, 24.155], [5.784, 9.164, 24.582], [2.282, 0.114, 23.068], [7.532, 9.49, 22.764], [2.283, 5.567, 20.762], [7.541, 9.841, 15.723], [4.03, 9.495, 22.77], [2.214, 9.525, 19.131], [0.532, 2.771, 24.175], [4.188, 1.452, 20.447], [9.283, 6.72, 24.522], [0.311, 1.488, 20.475], [9.282, 5.351, 23.054], [2.281, 5.358, 23.059], [3.94, 6.902, 20.411], [5.871, 0.346, 20.975], [5.785, 3.917, 24.593], [5.551, 5.318, 16.431], [5.988, 2.675, 19.861], [5.78, 6.723, 24.521], [0.534, 1.522, 22.588], [7.532, 2.769, 24.171], [5.632, 5.595, 20.991], [9.222, 0.319, 21.063], [9.28, 9.161, 24.58], [2.253, 0.578, 20.834], [9.164, 3.65, 15.943], [9.283, 0.108, 23.063], [5.069, 2.841, 15.312], [7.53, 6.764, 22.566], [2.342, 4.232, 18.76], [3.052, 3.109, 17.23], [7.327, 0.658, 10.623], [5.763, 4.445, 19.526], [7.788, 4.879, 14.728], [5.298, 8.092, 16.73], [7.419, 5.282, 19.209], [0.73, 0.561, 16.013], [9.635, 0.13, 16.862], [9.431, 7.026, 13.681], [6.804, 7.936, 13.886], [3.09, 9.27, 14.492], [4.238, 6.547, 16.874], [9.273, 5.246, 17.269], [9.033, 2.773, 20.498], [1.889, 10.298, 17.203], [8.58, 2.842, 17.716], [1.972, 5.516, 14.649], [0.308, 5.118, 15.483], [0.242, 6.536, 17.028], [9.322, 8.003, 20.288], [7.679, 0.916, 16.824], [4.307, 5.447, 18.763], [7.873, 6.36, 13.414], [5.946, 4.355, 14.882], [3.612, 6.428, 15.063], [5.975, 0.487, 17.423]]}, "structure_after_r2SCAN": {"cell_angstrom": [10.5, 10.5, 30.0], "elements": "O O Si Si Si Si O Si O O O Si O O O O O O O O Si Si Si Si O O O O O O O Si O O O O O O Si O Si O O O Si Si Si Si O O Si Si Si O O O Si O O O O O O Si Si Si O O O O O O Hf O O O Hf O Hf O O Hf Hf O Hf O O O O Hf O Hf Hf O O O O O O O O O O O O O O O O Hf O O Hf Hf O Hf O O O O Hf Hf Hf O Hf Hf Hf Hf O O O O O O Hf O O O O Hf Hf O O Hf O O Ga O O O Ta O O O O Ta O O O O Ta O Ta O Ta O Ta Ga O O", "tags": "01000011111001110101001001000010001001101101101111101111101100010011000011211122222122212221112211222121211111121222211212121221121122211211212111111111111111111111111111", "positions_angstrom": [[1.488, 1.186, 7.206], [3.531, 1.327, 10.261], [5.208, 3.607, 6.55], [2.001, 6.512, 8.771], [0.108, 1.765, 7.901], [2.524, 10.424, 6.98], [9.168, 2.992, 11.395], [8.177, 10.403, 11.744], [3.574, 3.437, 11.89], [2.868, 1.225, 15.204], [7.545, 2.263, 15.291], [10.142, 4.735, 8.201], [2.964, 9.984, 8.499], [9.702, 0.463, 11.681], [5.246, 9.527, 10.085], [2.042, 5.818, 16.936], [0.076, 7.246, 5.407], [1.031, 7.456, 15.14], [6.92, 10.474, 6.419], [5.202, 10.315, 14.248], [5.449, 0.636, 6.753], [6.545, 5.991, 6.692], [4.353, 4.874, 11.931], [3.738, 6.014, 6.415], [5.057, 3.62, 8.167], [6.798, 3.84, 10.093], [7.717, 6.801, 5.936], [5.443, 2.107, 6.073], [2.614, 6.814, 5.583], [1.752, 9.341, 6.049], [2.033, 7.037, 10.29], [5.653, 4.68, 9.23], [9.348, 0.839, 7.392], [1.266, 7.563, 7.775], [7.598, 10.431, 13.224], [9.539, 5.99, 7.38], [3.376, 6.123, 8.0], [3.46, 6.186, 12.291], [8.268, 4.192, 10.697], [9.103, 8.836, 6.522], [3.648, 0.174, 14.164], [0.114, 1.707, 9.497], [10.342, 3.314, 7.42], [0.41, 9.946, 14.317], [3.298, 2.777, 15.607], [9.23, 7.217, 6.336], [2.921, 1.97, 11.65], [6.646, 9.555, 14.224], [4.689, 5.232, 10.373], [9.148, 4.585, 9.425], [10.306, 1.853, 11.078], [4.172, 0.146, 9.378], [2.013, 6.789, 11.883], [5.536, 4.891, 13.033], [8.068, 5.432, 11.722], [1.574, 8.181, 12.581], [1.42, 8.679, 14.126], [7.96, 9.428, 8.616], [1.296, 2.133, 11.686], [7.759, 8.918, 11.1], [6.523, 4.466, 6.124], [3.907, 4.44, 5.987], [3.986, 0.092, 6.233], [6.913, 9.721, 9.899], [1.427, 7.761, 6.158], [8.323, 10.082, 7.19], [3.355, 0.863, 12.734], [1.12, 5.679, 12.716], [5.176, 6.732, 6.225], [1.083, 5.178, 8.811], [6.45, 5.825, 8.343], [5.37, 0.556, 8.372], [7.305, 1.374, 20.279], [3.776, 10.464, 18.9], [7.271, 4.227, 22.596], [2.006, 8.173, 20.547], [5.307, 9.174, 18.228], [9.145, 5.539, 20.724], [7.272, 8.008, 23.975], [0.277, 6.761, 22.394], [3.772, 4.232, 22.606], [5.522, 5.343, 22.88], [3.77, 8.011, 23.981], [0.115, 10.403, 19.089], [5.522, 0.099, 22.888], [0.272, 4.232, 22.606], [9.021, 1.462, 24.368], [7.848, 0.353, 18.605], [2.021, 1.467, 24.375], [3.771, 2.763, 23.999], [5.522, 1.464, 24.366], [0.334, 6.909, 20.279], [7.209, 6.997, 20.16], [3.427, 7.933, 18.372], [2.022, 9.159, 24.412], [2.022, 3.911, 24.419], [0.054, 2.392, 15.594], [9.254, 7.861, 16.728], [9.018, 3.907, 24.417], [0.274, 9.486, 22.596], [3.764, 1.514, 22.412], [5.384, 8.044, 20.112], [2.02, 6.716, 24.359], [2.467, 3.794, 14.597], [7.27, 1.509, 22.41], [3.187, 3.18, 19.846], [0.474, 3.045, 19.052], [7.185, 8.307, 18.509], [0.268, 5.545, 18.7], [9.071, 4.266, 19.029], [0.561, 7.958, 18.371], [3.76, 6.762, 22.395], [9.093, 9.123, 18.344], [0.274, 8.009, 23.98], [5.524, 9.155, 24.407], [2.022, 0.105, 22.893], [7.272, 9.482, 22.589], [2.035, 5.563, 20.58], [7.328, 9.836, 15.658], [3.77, 9.486, 22.596], [1.964, 9.524, 18.961], [0.272, 2.762, 24.0], [3.939, 1.444, 20.272], [9.023, 6.712, 24.348], [0.053, 1.472, 20.306], [9.022, 5.343, 22.88], [2.021, 5.349, 22.884], [3.692, 6.907, 20.247], [5.612, 0.334, 20.795], [5.525, 3.909, 24.418], [5.338, 5.311, 16.32], [5.758, 2.664, 19.679], [5.52, 6.715, 24.346], [0.273, 1.514, 22.413], [7.272, 2.76, 23.996], [5.384, 5.588, 20.815], [8.966, 0.303, 20.888], [9.02, 9.152, 24.405], [2.006, 0.578, 20.658], [8.957, 3.655, 15.802], [9.023, 0.099, 22.889], [4.838, 2.858, 15.179], [7.27, 6.755, 22.392], [2.096, 4.238, 18.624], [2.819, 3.117, 17.096], [7.301, 0.689, 10.574], [5.499, 4.43, 19.351], [7.616, 4.939, 14.644], [5.078, 8.1, 16.569], [7.168, 5.261, 19.049], [0.506, 0.579, 15.84], [9.413, 0.168, 16.7], [9.234, 7.085, 13.648], [6.595, 7.982, 13.764], [2.889, 9.282, 14.442], [4.02, 6.551, 16.733], [9.039, 5.232, 17.126], [8.788, 2.758, 20.33], [1.634, 10.282, 17.031], [8.368, 2.817, 17.563], [1.751, 5.514, 14.521], [0.077, 5.119, 15.331], [0.001, 6.531, 16.88], [9.07, 7.995, 20.101], [7.442, 0.967, 16.69], [4.061, 5.459, 18.605], [7.69, 6.411, 13.337], [5.801, 4.331, 14.805], [3.389, 6.439, 14.931], [5.736, 0.539, 17.276]]}, "run_times": ["melt and quench of 2 cells with the learned potential PET-MAD, 64 runs (170 atoms): 2,412 to 5,219 s each on 4 vCPUs (AMD EPYC, Intel Xeon).", "r²SCAN relaxation, 128 runs (170 atoms): 120 to 754 s each on 16 vCPUs (AMD EPYC, Intel Xeon).", "HSE06 single point, 4 runs (170 atoms): 473 to 785 s each on 16 vCPUs (AMD EPYC, Intel Xeon)."]}